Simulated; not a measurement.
{"property": "migration barrier of a dopant or an impurity", "host": "BN", "host_structure": "zinc-blende", "guest": "Ni", "defect": "interstitial Ni", "charge": 2, "unpaired_electrons": 2, "choice_of_charge": "A rough first look in r²SCAN tried the charges +2, +1 and 0. This one was taken as the lowest of those over part of the gap. It needn't be the stable one at a given Fermi level.", "definition": "The highest point of the lowest path that was found on which the guest can travel without end in at least one direction, counted from the defect's lowest form (a form is a relaxed local minimum), at a fixed charge and spin. As for diffusion in equilibrium, the path needn't pass through that form, though a guest that starts there has to get out of it first. The guest may take a host atom's site while that atom stays beside it (within 3.3 Å for the lowest form, unless the path has a lower one, and about 4.7 Å on the way, or 0.3 Å more in the larger cell). It leaves out the energy to form the defect, and any trapping at others.", "method": "Plane-wave PAW DFT in our DFT code, on the host's r²SCAN lattice, with the supercell fixed and all atoms free. Forms were relaxed from many starts and joined by climbing-image elastic bands, in r²SCAN at 420 eV, in 128 sites with one mean-value k-point. The search then went on from its low forms and hops in 432 sites with the Γ point. In all it took 105 relaxations and 88 bands in r²SCAN. r²SCAN's barrier is from single points on the deciding structures, at 520 eV with one mean-value k-point. HSE06's adds to each of those the change from r²SCAN to HSE06 in the 128-site cell, where both relaxed the forms and the bands. HSE06 had no search of its own. The number of unpaired electrons was held, and a path on which it changes could be lower. A charged cell has a uniform background, and no correction, which would nearly cancel in a barrier. There is no zero-point, thermal, spin–orbit or added dispersion term.", "known_errors": "Against measured barriers of interstitials, r²SCAN missed 13 in covalent semiconductors, mostly silicon, by 0.11 eV on average (at worst 0.75 too low); 5 of H, Li and He in TiO₂, SnO₂ and In₂O₃ by 0.42 eV on average (at worst 1.15 too low); and 10 loosely measured ones, most in nitrides, by 0.43 eV on average (at worst 1.15 too low). HSE06 did about as well. None was of a halogen or in HfO₂, ZrO₂ or Al₂O₃, and a measured barrier can include trapping or be along a harder direction. The search can miss a lower form or path. A second one, with other random starts and twice the effort, moved 3 of 97 barriers by over 0.1 eV. VASP, on the same structures, came within 0.02 eV of 18 r²SCAN barriers of closed-shell defects in hosts with a gap, on average, and 0.11 at worst.", "migration_barrier_eV": {"r2SCAN": 1.27, "HSE06": 1.55}, "r2SCAN_barrier_is_for_travel": "in all three dimensions", "directions": {"about": "These are r²SCAN's as relaxed, and those by extent count from form A. Directions and planes are in the conventional cell, and stand for their equivalents, which together may span more dimensions than one path does. All but the lowest had a lighter search, and so are upper bounds.", "r2SCAN_barriers_by_extent_of_travel_eV": {"in all three dimensions": 1.26}}, "path": {"about": "Structures and energies here are r²SCAN's as relaxed, before the final single points, and energies count from form A. A letter stands for all of a form's copies by symmetry, and a hop may be taken either way. Up to five of the lowest forms are listed, with those on the path. Other atoms than those named may lie well off their sites.", "forms": {"A": {"r2SCAN_energy_eV": 0.0, "is": "Ni between the sites. Nearest to the guest are 4 B at 1.83 to 1.86 Å and 6 N at 1.88 to 1.97 Å."}, "B": {"r2SCAN_energy_eV": 0.96, "is": "Ni between the sites. Nearest to the guest are 1 N at 1.63 Å, 2 B at 1.80 Å, 2 N at 1.83 Å and 1 B at 2.02 Å."}, "C": {"r2SCAN_energy_eV": 0.99, "is": "Ni on a site of B, with a displaced B atom 2.0 Å from it. Nearest to the guest are 4 N at 1.75 to 1.91 Å and 1 B at 1.96 Å."}, "D": {"r2SCAN_energy_eV": 1.12, "is": "Ni between the sites. Nearest to the guest are 3 N at 1.74 Å, 3 B at 1.93 Å, 1 N at 1.95 Å and 3 B at 2.14 to 2.15 Å."}, "E": {"r2SCAN_energy_eV": 1.2, "is": "Ni on a site of B, with a displaced B atom 3.2 Å from it. Nearest to the guest are 4 N at 1.80 to 1.83 Å."}}, "hops": [{"hop": 1, "between": ["B", "A"], "largest_moves": "Ni by 1.1 Å", "r2SCAN_energies_along_it_eV": [0.96, 1.26, 0.19, 0.01, 0.0], "is_the_highest": true, "its_moments_or_occupations_change_on_the_way": true}, {"hop": 2, "between": ["D", "B"], "largest_moves": "Ni by 0.8 Å", "r2SCAN_energies_along_it_eV": [1.12, 1.22, 1.16, 1.1, 0.96]}], "a_sequence_of_hops_that_repeats": [1, 2, 2, 1], "at_the_highest_saddle": "Nearest to the guest are 4 N at 1.68 to 2.05 Å and 3 B at 1.74 to 1.94 Å."}, "r2SCAN_as_relaxed_by_sites_in_the_supercell_eV": {"128": 1.38, "432": 1.26, "128, for the larger cell's form and saddle": 1.33}, "structures": {"about": "The cells are the host's r²SCAN ones. The atoms are those within 4.5 Å of the guest, in Å from it, as r²SCAN relaxed them. The saddle needn't lie beside the lowest form.", "space_group": "F-43m (216)", "conventional_cell_ang": [[3.61, 0.0, 0.0], [0.0, 3.61, 0.0], [0.0, 0.0, 3.61]], "supercell_ang": [[0.0, 10.829, 10.829], [10.829, 0.0, 10.829], [10.829, 10.829, 0.0]], "lowest_form": ["Ni 0.00 0.00 0.00", "B -1.22 -1.10 -0.80", "B 0.81 1.22 -1.09", "B 1.10 -0.80 1.22", "B -1.07 1.07 1.08", "N 0.00 0.18 -1.87", "N -0.18 -1.87 0.01", "N 1.87 0.00 0.18", "N -0.08 1.96 0.04", "N -1.96 0.04 0.08", "N -0.04 0.08 1.96", "B 0.86 -0.82 -2.67", "B 0.82 -2.68 -0.86", "B 2.68 -0.86 -0.82", "N 1.72 -1.72 -1.72", "B -1.00 1.01 -2.69", "B -1.01 -2.69 1.01", "B 2.69 1.01 1.01", "B -2.82 0.99 -0.86", "B 0.86 2.82 0.99", "B -0.99 -0.86 2.82", "B -1.02 2.83 -0.86", "B -2.83 -0.87 1.02", "B 0.87 1.02 2.84", "N -1.89 1.88 -1.74", "N -1.88 -1.74 1.89", "N 1.74 1.89 1.89", "N -1.95 -1.78 -1.79", "N 1.80 1.95 -1.78", "N 1.78 -1.79 1.95", "N -1.91 1.91 1.91", "B -0.97 -2.67 -2.67", "B 2.67 0.97 -2.67", "B 2.67 -2.67 0.97", "N -0.07 -1.73 -3.54", "N 3.54 0.07 -1.73", "N 1.73 -3.54 0.08", "B -2.82 -0.83 -2.67", "N 1.76 0.08 -3.56", "N -0.08 -3.56 -1.75", "B 2.67 2.82 -0.82", "N 3.56 -1.75 0.08", "B 0.83 -2.67 2.82", "B 0.82 2.84 -2.69", "B -2.84 -2.69 -0.82", "B 2.69 -0.82 2.84", "N -1.89 0.08 -3.55", "N 3.55 1.89 0.08", "N -0.08 -3.55 1.89", "N -0.08 1.91 -3.57", "N -1.91 -3.57 0.08", "N 3.57 0.08 1.91", "N -3.69 0.07 -1.74", "B -2.81 2.81 0.97", "B -0.97 2.81 2.81", "B -2.81 0.97 2.81", "N 1.74 3.70 0.07", "N -0.07 -1.74 3.70", "N -0.08 3.70 -1.75", "N -3.70 -1.75 0.08", "N 1.75 0.08 3.70", "N -3.69 1.88 0.07", "N -0.07 3.69 1.88", "N -1.88 0.07 3.69", "N -1.89 3.70 0.07", "N -3.70 0.07 1.89", "N -0.07 1.89 3.70"], "highest_saddle": ["Ni 0.00 0.00 0.00", "N -1.64 0.38 -0.07", "B -0.21 -1.01 -1.40", "B -0.28 1.48 0.99", "N 0.55 -1.71 -0.24", "N 0.57 0.32 1.78", "B 1.63 -0.58 0.89", "N 0.53 0.24 -1.96", "B 1.49 1.21 -1.01", "N 0.56 2.17 -0.08", "N 2.38 0.29 -0.10", "B -2.29 -0.62 0.82", "N -1.27 -1.51 1.66", "B -0.39 -2.49 0.77", "B -0.38 -0.63 2.63", "B -2.28 1.23 -1.05", "N -1.32 -1.60 -2.01", "N -1.30 2.15 1.74", "N -1.28 2.08 -1.91", "B -0.40 1.18 -2.84", "B 1.51 -2.53 -1.07", "B -0.39 3.02 -1.02", "B 1.49 1.24 2.66", "N 2.36 -1.54 1.70", "B 1.49 -0.67 -2.88", "N 2.36 -1.55 -1.94", "B -2.21 -2.47 -1.02", "N -3.11 -1.54 -0.13", "B 1.48 3.05 0.81", "B 3.28 -0.64 -1.03", "N -3.13 0.29 1.73", "N 2.36 2.11 1.70", "B 3.29 1.21 0.81", "N -1.29 -3.36 -0.13", "B -2.20 1.19 2.62", "N 2.34 2.08 -1.91", "B -2.21 -0.62 -2.87", "N -3.12 0.27 -1.95", "N -1.28 0.28 3.50", "N 0.53 -3.34 1.68", "N -3.13 2.13 -0.11", "B -2.21 3.03 0.79", "B 1.42 -2.44 2.60", "N 0.53 -1.53 3.50", "B -0.36 -2.52 -2.91", "N 0.55 -3.38 -1.96", "N -1.28 0.27 -3.73", "B -0.36 3.05 2.65", "N 0.54 -1.55 -3.75", "N -1.28 3.90 -0.11", "N 2.37 -3.36 -0.13", "N 0.54 2.11 3.51", "B 3.27 -2.45 0.78", "B -2.18 -2.43 2.59", "B -4.01 -0.63 -1.03", "N 2.36 0.29 3.51", "B 3.28 -0.61 2.62", "B -4.02 1.20 0.80", "N 0.52 2.07 -3.72", "N 0.54 3.91 1.71", "B 1.42 2.99 -2.82", "N 0.53 3.89 -1.92", "B -0.37 -4.27 -1.03", "N 2.34 0.27 -3.73", "N 4.15 -1.53 -0.12", "B 3.25 1.17 -2.83", "N 4.16 0.28 1.70"]}, "warnings_in_any_run_including_those_set_aside": {"cutoff_below_recommended": "The cutoff of 420 eV is below the recommended 500 eV.", "changed_orbitals": "An atom's p, d or f electrons moved to other orbitals or atoms between two SCF runs.", "changed_spin": "The magnetic moment of an atom or the cell changed by 0.4 Bohr magnetons between two SCF runs.", "lost_moment": "An atom or the cell lost its initial magnetic moment.", "neb_electronic_states": "The barrier may be based on energies from two different electronic states.", "neb_end_point": "The last end point is at least 0.148 eV higher than another geometry on the same side of the energy maximum, so the barrier from this end point is underestimated.", "barrier_in_doubt": "The barrier may be inaccurate."}, "run_times": ["a first look at one charge, with several r²SCAN relaxations side by side, in our DFT code (129 atoms): 178 s on 16 vCPUs (AMD EPYC).", "a stretch of the search, which is many r²SCAN relaxations and elastic bands, in our DFT code, 8 runs (129 to 433 atoms): 1,465 to 8,886 s each on 16 vCPUs (AMD EPYC).", "r²SCAN single point, in our DFT code, 4 runs (129 atoms): 12 to 17 s each on 16 vCPUs (AMD EPYC).", "r²SCAN single point, at the higher cutoff and on the finer mesh, in our DFT code, 4 runs (433 atoms): 114 to 143 s each on 16 vCPUs (AMD EPYC).", "relaxations in r²SCAN and then in HSE06, in our DFT code (129 atoms): 120 s on 16 vCPUs (AMD EPYC).", "elastic bands in r²SCAN and then in HSE06, with their ends' relaxations, in our DFT code, 3 runs (129 atoms): 813 to 1,140 s each on 16 vCPUs (AMD EPYC).", "HSE06 single point, in our DFT code (129 atoms): 77 s on 16 vCPUs (AMD EPYC)."]}